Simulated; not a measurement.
{"material": "amorphous HfAl₂O₅", "defect": "W in place of Hf", "method": "These results are calculated by density functional theory, in the hybrid HSE06 unless a key names another functional. The film is modelled by 6 periodic cells, with no surface, which were chosen from 8 for a low energy and a wide gap. First the learned potential PET-MAD-S 1.6 quenched them from the melt at about 70 K/ps, with springs to keep hot anions from pairing. r²SCAN then aged each by keeping whichever of over 100 local disturbances lowered it, and r²SCAN+rVV10 relaxed it to zero stress. Plain r²SCAN then relaxed its atoms once more. Each site is a random Hf atom of a cell. The film only relaxes about the defect, and isn't melted or annealed with it, so an impurity that was there during growth may be bonded otherwise. Our plane-wave PAW DFT code relaxed each charge at fixed volume and spin, first in r²SCAN (500 eV) from distorted starts and from the neighbouring charges' structures, and then in HSE06 (450 eV) from the best of those, at the k-point (¼, ¼, ¼), with Γ too for the band edges. Spin–orbit coupling and zero-point motion are left out. Charged cells have Kumagai and Oba's correction, and vertical levels that of Gake et al., both in our own code, with the film's dielectric constants from perturbation theory in r²SCAN, at Γ in one to three of its cells.", "known_error": "In our tests, mostly on vacancies, H and main-group guests in oxides and nitrides, a site's thermodynamic level in HSE06 moved by 0.05 eV in VASP at the same structures (root mean square), by 0.2 in a cell four times as large, and by 0.2 with 60% more starts, which moved a mean of six sites by 0.1. Most hardly moved, and a few by 1 eV or more. Those starts moved HSE06's vertical levels by 0.4 eV, and formation energies in both HSE06 and r²SCAN by 0.2, apart from two sites in Si₃N₄. Where we compared them, HSE06's gaps of such cells lay from about 1.5 eV under measured ones (SiO₂ and AlN) to about 1 over (Nb₂O₅), so whether a level near an edge is in a real film's gap isn't settled.", "check_against_measurements": "In HSE06, eleven vertical levels in amorphous oxides were 0.9 eV from measured absorption, photoemission and detrapping energies (root mean square), which misses our bar of 0.6, though an absorption also has the attraction that these leave out. The error in a change was 1.2 eV, against 2.1 for predicting none. HSE06's thermodynamic levels in two silicate glasses failed against redox potentials in melts: under 80% of pairs were in order, and changes were worse than predicting none. A melt compensates each charge and these cells don't, and the errors follow the defect's charge, by about 1 eV for each unit.", "definitions": "A level is the Fermi level at which two relaxed charges are equal in energy, whatever barrier lies between them. A vertical level keeps the atoms of its first charge, and has no attraction between electron and hole. Each method's edges are its own highest filled and lowest empty levels of the same cell with nothing added. They can be tail states, and they and the film's own traps can lie on the miscoordinated atoms that a fast quench leaves. U is the level at which a charge gains an electron less that at which it loses one. It is given only at sites where every carrier is on or beside the defect, and the spin on the W changes in both steps with no bond between anions made or broken, so its mean needn't be the difference of the mean levels. A carrier counts as spread if under about half of it lies in a sphere of 15 atoms' volume. So small a cell can't hold a shallow, hydrogen-like state. A state with no unpaired electron is spin-restricted. Each method has its own state of each charge, which is the lowest that it found, except that one with a spread carrier has to be 0.7 eV lower to count, and one with a carrier trapped elsewhere 0.5 eV. Charges that weren't tried can be lower, as the film itself can trap further carriers. A bond is any contact within 0.45 Å of the covalent radii's sum that no third atom bridges at over 80°. Formation energies have the Fermi level at the method's own valence edge, and exchange atoms with bcc W and hcp Hf. They leave out what the glass itself gained, where undoing the defect shows a gain. If the W held all the change, its formal valence would be the charge plus 4. An atom's spin or share is that in its Voronoi cell.", "charges_tried": ["+2", "+1", "0", "−1"], "site": "3 of 6", "place_angstrom": [10.28, 4.29, 8.42], "bonds_of_the_Hf_that_was_there_in_r2scan": "O at 2.04, O at 2.04, O at 2.05, O at 2.09, O at 2.12, O at 2.27 Å", "the_host_cells_atoms_by_number_of_bonds_in_r2scan": {"Al": {"4": 9, "5": 15, "6": 4}, "Hf": {"6": 4, "7": 8, "8": 2}, "O": {"2": 1, "3": 47, "4": 22}}, "structure_before_relaxing_made_from_the_r2scan_host": {"lattice_angstrom": [[10.481, 0.263, -0.038], [0.264, 10.59, -0.136], [-0.039, -0.135, 10.837]], "positions_angstrom": {"Al1": [2.54, 3.18, 4.39], "Al2": [7.61, 3.88, 3.61], "Al3": [4.09, 4.8, 6.17], "Al4": [2.14, 8.14, 10.09], "Al5": [4.67, 5.15, 3.28], "Al6": [9.76, 1.92, 10.57], "Al7": [1.59, 0.49, 8.94], "Al8": [3.72, 10.26, 3.5], "Al9": [9.7, 6.68, 6.04], "Al10": [6.31, 9.16, 2.06], "Al11": [3.95, 3.42, 10.56], "Al12": [9.69, 4.06, 1.84], "Al13": [10.24, 7.91, 8.89], "Al14": [7.59, 6.3, 1.47], "Al15": [4.96, 1.39, 8.42], "Al16": [0.6, 8.87, 3.81], "Al17": [2.54, 2.82, 7.79], "Al18": [7.03, 5.8, 5.54], "Al19": [2.71, 5.88, 8.88], "Al20": [3.35, 7.82, 2.44], "Al21": [9.65, 8.5, 0.91], "Al22": [8.26, 8.24, 3.76], "Al23": [1.1, 8.61, 6.72], "Al24": [0.82, 0.79, 4.53], "Al25": [1.73, 5.48, 1.15], "Al26": [1.81, 6.0, 4.28], "Al27": [3.59, 10.35, 6.35], "Al28": [10.05, 3.88, 5.13], "Hf29": [7.59, 8.49, 7.12], "Hf30": [4.67, 6.72, 10.85], "Hf31": [1.92, 1.95, 1.38], "Hf32": [9.55, 1.03, 7.12], "Hf33": [7.17, 3.52, 10.49], "Hf34": [4.58, 7.74, 7.24], "Hf35": [7.5, 0.05, 9.79], "Hf36": [8.48, 0.85, 2.29], "Hf37": [7.74, 6.49, 9.3], "Hf38": [5.11, 1.92, 2.23], "Hf39": [4.42, 10.18, 0.06], "Hf40": [7.05, 3.12, 7.06], "Hf41": [6.4, 0.3, 5.38], "O42": [5.92, 7.19, 5.9], "O43": [7.96, 4.56, 1.71], "O44": [9.86, 8.2, 7.03], "O45": [2.31, 8.97, 3.36], "O46": [3.54, 5.99, 7.27], "O47": [9.78, 6.16, 9.02], "O48": [5.51, 3.45, 0.78], "O49": [1.46, 7.47, 8.39], "O50": [1.8, 4.37, 8.51], "O51": [10.19, 2.38, 1.48], "O52": [0.83, 7.2, 5.14], "O53": [5.82, 8.59, 0.39], "O54": [3.98, 3.45, 3.28], "O55": [5.61, 10.54, 9.31], "O56": [8.08, 6.46, 7.06], "O57": [5.83, 0.27, 1.38], "O58": [9.23, 0.88, 9.25], "O59": [10.29, 5.06, 6.48], "O60": [0.83, 10.07, 7.77], "O61": [8.57, 6.69, 4.64], "O62": [2.51, 3.87, 0.84], "O63": [0.13, 5.12, 1.5], "O64": [9.0, 2.91, 7.6], "O65": [8.76, 10.03, 0.68], "O66": [7.3, 4.57, 8.74], "O67": [1.02, 1.2, 10.51], "O68": [7.99, 1.82, 0.42], "O69": [9.35, 3.62, 10.21], "O70": [10.23, 0.31, 3.19], "O71": [5.78, 4.56, 6.37], "O72": [2.15, 6.3, 10.61], "O73": [7.14, 7.6, 2.54], "O74": [0.38, 8.28, 10.57], "O75": [5.58, 1.7, 6.75], "O76": [7.02, 2.29, 3.01], "O77": [7.91, 10.47, 7.52], "O78": [7.94, 1.5, 5.73], "O79": [4.77, 8.89, 3.0], "O80": [2.9, 8.75, 6.54], "O81": [3.98, 2.82, 8.86], "O82": [4.47, 6.33, 1.99], "O83": [0.94, 2.09, 8.15], "O84": [2.09, 6.49, 2.61], "O85": [7.81, 9.14, 5.25], "O86": [3.59, 5.64, 4.64], "O87": [0.47, 9.8, 5.34], "O88": [3.74, 1.65, 11.16], "O89": [6.23, 7.64, 8.49], "O90": [0.09, 1.95, 5.62], "O91": [8.02, 4.15, 5.43], "O92": [2.73, 9.84, 9.73], "O93": [4.16, 5.06, 9.86], "O94": [9.83, 8.37, 2.75], "O95": [8.5, 8.55, 9.11], "O96": [3.12, 0.86, 7.83], "O97": [5.28, 9.72, 6.41], "O98": [4.96, 0.77, 4.01], "O99": [6.61, 2.11, 9.07], "O100": [3.21, 0.46, 2.07], "O101": [6.57, 5.88, 0.04], "O102": [3.09, 3.32, 6.12], "O103": [1.64, 2.03, 3.42], "O104": [3.3, 8.44, 0.77], "O105": [1.22, 4.37, 4.44], "O106": [2.6, 0.41, 5.05], "O107": [7.59, 10.04, 3.11], "O108": [8.67, 7.14, 0.4], "O109": [3.78, 7.56, 9.22], "O110": [6.33, 5.11, 3.8], "O111": [9.38, 3.67, 3.52], "W112": [10.28, 4.29, 8.42]}}, "gap_in_hse06_ev": 5.73, "gap_in_r2scan_ev": 4.53, "levels": [{"charges": "+2/+1", "above_valence_edge_in_hse06_ev": 2.82, "below_conduction_edge_in_hse06_ev": 2.91, "above_valence_edge_in_r2scan_ev": 2.18}, {"charges": "+1/0", "above_valence_edge_in_hse06_ev": 3.57, "below_conduction_edge_in_hse06_ev": 2.16, "above_valence_edge_in_r2scan_ev": 2.84}, {"charges": "0/−1", "above_valence_edge_in_hse06_ev": 4.7, "below_conduction_edge_in_hse06_ev": 1.03, "above_valence_edge_in_r2scan_ev": 3.89}], "vertical_levels": [{"from_charge": "+2", "to_charge": "+1", "above_valence_edge_in_hse06_ev": 4.27, "below_conduction_edge_in_hse06_ev": 1.46}, {"from_charge": "+1", "to_charge": "+2", "above_valence_edge_in_hse06_ev": 1.59, "below_conduction_edge_in_hse06_ev": 4.14}, {"from_charge": "+1", "to_charge": "0", "above_valence_edge_in_hse06_ev": 4.83, "below_conduction_edge_in_hse06_ev": 0.9}, {"from_charge": "0", "to_charge": "+1", "above_valence_edge_in_hse06_ev": 2.36, "below_conduction_edge_in_hse06_ev": 3.37}, {"from_charge": "0", "to_charge": "−1", "above_valence_edge_in_hse06_ev": 5.78, "below_conduction_edge_in_hse06_ev": -0.05, "notes_on_hse06": ["Here it lies within the conduction band."]}, {"from_charge": "−1", "to_charge": "0", "above_valence_edge_in_hse06_ev": 3.55, "below_conduction_edge_in_hse06_ev": 2.18}], "u_by_charge_in_hse06_ev": {"+1": 0.75, "0": 1.13}, "states_in_hse06": [{"charge": "+2", "unpaired_electrons": 0, "lowest_of_the_charges_tried_at_fermi_levels": "below 2.82 eV", "formation_energy_in_r2scan_ev": 1.42, "correction_included_in_hse06_ev": 0.34, "bonds_of_the_added_W": "O at 1.76, O at 1.88, O at 1.88, O at 1.92, O at 1.98, O at 2.23 Å", "unpaired_electrons_tried_in_either_method": [0], "starts": {"HSE06": 1, "r²SCAN": 7}, "largest_force_ev_per_angstrom": 0.011, "relaxed_positions_of_atoms_that_moved_over_0.15_angstrom": {"Al13": [10.34, 8.63, 8.74], "Al16": [0.59, 9.07, 3.62], "Al23": [1.13, 8.49, 6.55], "O47": [9.83, 5.83, 8.94], "O52": [0.89, 7.05, 5.34], "O60": [0.69, 9.9, 7.88], "O69": [9.62, 3.58, 10.0], "O74": [0.41, 8.51, 10.53]}}, {"charge": "+1", "unpaired_electrons": 1, "carriers": "on or beside the defect", "lowest_of_the_charges_tried_at_fermi_levels": "above 2.82 eV and below 3.57 eV", "formation_energy_in_r2scan_ev": 3.6, "correction_included_in_hse06_ev": 0.04, "bonds_of_the_added_W": "O at 1.88, O at 1.94, O at 1.95, O at 1.98, O at 1.99, O at 2.21 Å", "atoms_with_most_spin": [{"atom": "W112", "spin": 0.74}], "unpaired_electrons_tried_in_either_method": [1], "starts": {"HSE06": 1, "r²SCAN": 8}, "largest_force_ev_per_angstrom": 0.029, "relaxed_positions_of_atoms_that_moved_over_0.15_angstrom": {"Al16": [0.57, 9.05, 3.59], "O52": [0.88, 7.08, 5.32], "O69": [9.44, 3.65, 10.05]}}, {"charge": "0", "unpaired_electrons": 2, "carriers": "on or beside the defect", "lowest_of_the_charges_tried_at_fermi_levels": "above 3.57 eV and below 4.70 eV", "formation_energy_in_r2scan_ev": 6.44, "bonds_of_the_added_W": "O at 1.97, O at 1.98, O at 2.00, O at 2.06, O at 2.13, O at 2.23 Å", "atoms_with_most_spin": [{"atom": "W112", "spin": 1.5}], "unpaired_electrons_tried_in_either_method": [0, 2], "starts": {"HSE06": 1, "r²SCAN": 10}, "largest_force_ev_per_angstrom": 0.031}, {"charge": "−1", "unpaired_electrons": 3, "carriers": "on or beside the defect", "lowest_of_the_charges_tried_at_fermi_levels": "above 4.70 eV", "formation_energy_in_r2scan_ev": 10.33, "correction_included_in_hse06_ev": 0.22, "bonds_of_the_added_W": "O at 2.05, O at 2.08, O at 2.08, O at 2.17, O at 2.18, O at 2.21 Å", "atoms_with_most_spin": [{"atom": "W112", "spin": 2.23}, {"atom": "O47", "spin": 0.12, "from_the_added_atom_angstrom": 2.1, "bonds": "Al at 1.77, Hf at 2.03, W at 2.08 Å"}, {"atom": "O50", "spin": 0.12, "from_the_added_atom_angstrom": 2.1, "bonds": "Al at 1.76, Al at 1.82, W at 2.08 Å"}], "other_minima": [{"uncorrected_energy_over_this_in_hse06_ev": 0.54, "unpaired_electrons": 1}], "unpaired_electrons_tried_in_either_method": [1, 3], "starts": {"HSE06": 2, "r²SCAN": 9}, "largest_force_ev_per_angstrom": 0.027, "relaxed_positions_of_atoms_that_moved_over_0.15_angstrom": {"O66": [7.1, 4.53, 8.75]}}]}